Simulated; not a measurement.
{"step": "Ir(cyclo[CCH2CH2CHCHCH2CH2CH])(MeCp)* → Ir(MeCp)* + cyclo[CCH2CH2CHCHCH2CH2CH]*", "covered_by": "N*, 6 in the cell, or 3.7 a nm²", "abbreviations": {"MeCp": "methylcyclopentadienyl, C6H7"}, "face": "Ir(111)", "about": "Part of a network of reactions for the thermal atomic layer deposition of Ir on itself. The slab was cut from the crystal at rev-vdW-DF2's lattice (a = 3.859 Å), and is 11.1 Å thick, with its lowest 67% of atoms held. In rev-vdW-DF2's tests of this slab with Cl, CO and an adatom, a finer k-mesh than the energies' moved an energy of adsorption by up to 0.02 eV (1.0%), a wider cell (where the site was the same) by 0.05 eV (2.3%), and more held layers by 0.06 eV (2.9%), where the percentages are of those energies' mean size.", "method": "Plane-wave PAW DFT in our DFT code. rev-vdW-DF2 made the structures and vibrations, from starts that learned potentials proposed, and r²SCAN+rVV10, optB88-vdW and RPBE are single points on those structures. optB88-vdW is close kin to rev-vdW-DF2, so their agreement shows little. RPBE has no dispersion, so it binds large fragments too weakly, to the slab and to each other. A star marks what is adsorbed. Energies are electronic, with no zero-point energy unless they say so. PET-MAD ran with D3 dispersion. The slab is Ir150, with its lowest 100 atoms held, in a cell of 1.61 nm² by 30 Å, with a dipole correction. Its k-mesh is 2×2 shifted for structures and 3×3 shifted for energies, which are extrapolated from a Gaussian smearing of 0.2 eV. Each energy had a search for lower electronic states. rev-vdW-DF2's also tested for a magnet, and the other methods have spin only where it found one. In a bond or a structure the slab's atoms are marked (s) and the layer's (l), and z is from the slab's highest atom under the layer alone. Atoms count as bonded within 1.22 times the sum of their covalent radii plus 0.1 Å, and hollows of different stacking aren't told apart. Wavenumbers are with the slab held still, so by the reduced mass the stretch of a bond to one of its atoms is too low, by up to about half where that atom is much the lighter. The layer is held still too, so the stretch of a heavy atom's bond to one of its light atoms can be several times too low. The layer's copies are spectators, and whatever the equation names is added to them. Every structure has that same count, which stay whole on the slab but are arranged anew, and its energy is taken against the layer alone, as its own search arranged it, which needn't be the lowest way. What is added can squeeze the spectators into the rest of a small cell, which can cost more than on a wide face at this coverage. Only a metal atom that is added, bare or in a complex, may bond to spectators, and not if one of its ligands is their like. Any other bond to one counts as another species, and so as another step. Whether such a layer would form, or last at a process's temperature, isn't tested here. Each reactant and product is at its lowest found, in a cell of its own with the whole layer.", "the_layer_alone_in_rev-vdW-DF2": {"copies_by_their_bonds": {"N to 3 Ir": 6}}, "search": "The learned potential PET-MAD began 32 scans, tried tops in 96 further arrangements of the spectators, and refined the lowest. DFT tried 2 of its lowest paths, and a lower one may exist. Moves between sites, of the spectators too, are taken to be faster than the step.", "known_errors": ["Against 15 barriers of small molecules on Ru, Rh, Ir and NiAl, derived from measurements (three are those of functionals that match molecular beams, one of them RPBE), the mean absolute error was 0.41 eV (46% of the mean size) in rev-vdW-DF2, 0.50 (55%) in r²SCAN+rVV10, 0.35 (39%) in optB88-vdW and 0.16 (18%) in RPBE. On average rev-vdW-DF2 put the 7 from the gas 0.56 eV (77%) too low, the 5 splittings on the surface 0.29 eV (31%) too low and the 3 recombinations 0.28 eV (22%) too high. In rev-vdW-DF2, 29 differences between them of over 0.2 eV (0.87 on average) were 58% off, and 86% had the right sign. So rev-vdW-DF2 missed our pass mark (0.2 eV and 25%, with differences under 50% off and 85% right in sign). RPBE met it. Trends between faces are barely tested. No measured case had a halogen, a precursor or a large ligand, or was on Mo or a silicide.", "In all 26 whole reactions that were checked against tabulated enthalpies (of metal halides, carbonyls and RuO₄), all four methods put the way from the gaseous precursor to the film too far uphill, by a mean 1.6 to 1.9 eV a molecule (47% to 57% of the mean size). Their spread doesn't show this error, and how it's shared among the steps is unknown.", "That check is of clean faces. Among spectators only two values were checked, water's binding among O on Ru and CO's barrier to burning among O on Rh (with 0.44 of a layer, against the measured 0.5), and the mean absolute error was 0.18 eV (20% of the mean size) in rev-vdW-DF2, 0.33 (37%) in r²SCAN+rVV10, 0.18 (21%) in optB88-vdW and 0.27 (30%) in RPBE. These are too few for a pass.", "A lower arrangement may exist. A fragment that is no step's reactant has seldom had such a start.", "Of 161 random states and tops on covered faces, a search twice as long from another seed found one lower by over 0.1 eV for 29 (18%), by 1.12 eV at most, and only a higher one for 25. It found one for 1 of the 2 that had none.", "In 14 random cases with no spin in the narrower cells, VASP's r²SCAN+rVV10 gave the saddles' heights over their two ends within 0.008 eV of this program's on average (1.0% of their mean size), and 0.04 eV at worst."], "outcome": "The top is a saddle that was converged on DFT's forces, with a negative curvature along its mode. DFT relaxations from its two sides gave the structures before and after it. Those could stop at 0.05 eV/Å, so either may be a shelf and no true minimum. It's the highest point of a path of several stages, not all of which DFT followed.", "top_above_the_reactants_eV": {"covered": {"rev-vdW-DF2": 1.9, "r²SCAN+rVV10": 1.98, "optB88-vdW": 1.86, "RPBE": 1.8, "range": "0.18 eV, 10% of their mean size (0.12 eV without RPBE)"}}, "top_above_the_products_eV": {"covered": {"rev-vdW-DF2": 2.21, "r²SCAN+rVV10": 2.32, "optB88-vdW": 2.13, "RPBE": 2.63, "range": "0.50 eV, 22% of their mean size (0.19 eV without RPBE)"}}, "reaction_energy_eV": {"covered": {"rev-vdW-DF2": -0.31, "r²SCAN+rVV10": -0.34, "optB88-vdW": -0.27, "RPBE": -0.82, "range": "0.55 eV, 126% of their mean size (0.07 eV without RPBE)", "signs": "agree"}, "clean": {"rev-vdW-DF2": 0.08, "r²SCAN+rVV10": 0.06, "optB88-vdW": 0.09, "RPBE": -0.41}}, "rates": {"about": "By transition-state theory, at kT/h over the highest in free energy of the top and the two sides, with no tunnelling, diffusion or count of equivalent paths. Where two fragments meet, a constant is per site, and is to be multiplied by both coverages. The adsorbate's atoms vibrate harmonically on a rigid slab, with imaginary modes and those under 50 cm⁻¹ raised to that, which understates the entropy of what is loosely bound. They leave out the layer's own vibrations and the entropy of its arrangements.", "°C": [200, 300, 400], "forward": {"rev-vdW-DF2_zero_point_change_to_the_top_eV": -0.12, "rev-vdW-DF2_prefactor_over_the_top_at_300_°C_per_s": "1.9e+13", "log10_rate_constant_per_s": {"rev-vdW-DF2": [-5.8, -2.4, 0.0], "r²SCAN+rVV10": [-6.6, -3.0, -0.5], "optB88-vdW": [-5.4, -2.0, 0.3], "RPBE": [-4.7, -1.5, 0.8], "range": [1.9, 1.5, 1.3], "range_without_RPBE": [1.2, 1.0, 0.8]}}, "backward": {"rev-vdW-DF2_zero_point_change_to_the_top_eV": -0.1, "rev-vdW-DF2_prefactor_over_the_top_at_300_°C_per_s": "1.4e+12", "log10_rate_constant_per_s": {"rev-vdW-DF2": [-10.4, -6.4, -3.6], "r²SCAN+rVV10": [-11.5, -7.4, -4.4], "optB88-vdW": [-9.6, -5.8, -3.1], "RPBE": [-14.8, -10.1, -6.8], "range": [5.2, 4.3, 3.7], "range_without_RPBE": [1.9, 1.6, 1.3]}}}, "in_rev-vdW-DF2": {"apart": {"Ir(cyclo[CCH2CH2CHCHCH2CH2CH])(MeCp)*": "Ir to 4 Ir; C to 1 Ir (×5)", "Ir(MeCp)*": "Ir to 3 Ir; Ir to a spectator's N", "cyclo[CCH2CH2CHCHCH2CH2CH]*": "C to 2 Ir; C to 1 Ir (×3)"}, "along_the_path": {"before": {"eV_against_the_top_on_the_structures_mesh": -0.04, "parting_Ir1–C26_Å": 2.28, "bonded": "Ir to 4 Ir; C to 1 Ir (×5); C to 2 Ir"}, "top": {"eV_against_the_top_on_the_structures_mesh": 0.0, "parting_Ir1–C26_Å": 2.76, "bonded": "Ir to 4 Ir; C to 1 Ir (×5); C to 2 Ir"}, "after": {"eV_against_the_top_on_the_structures_mesh": -0.17, "parting_Ir1–C26_Å": 3.91, "bonded": "Ir to 4 Ir; C to 1 Ir (×5); C to 2 Ir"}}, "at_the_top": {"bonds_to_the_slab_Å": {"Ir1–Ir(s)": [2.42, 2.54, 2.87, 3.04], "C6–Ir(s)": [2.27], "C9–Ir(s)": [2.15], "C11–Ir(s)": [2.13], "C13–Ir(s)": [2.22], "C15–Ir(s)": [2.07, 2.16], "C16–Ir(s)": [2.15]}, "own_bonds_Å": {"C2–C6": 1.5, "Ir1–C7": 2.06, "C6–C7": 1.52, "C7–C9": 1.51, "C9–C11": 1.51, "C6–C13": 1.43, "C11–C13": 1.49, "C15–C16": 1.49, "C16–C18": 1.52, "C18–C21": 1.57, "C21–C24": 1.51, "C24–C26": 1.35, "C26–C28": 1.5, "C15–C31": 1.52, "C28–C31": 1.55}, "bader_charge_e": -0.12, "bader_charges_e": {"Ir1": 0.14, "C2": 0.03, "C6": -0.05, "C7": -0.1, "C9": -0.08, "C11": -0.09, "C13": -0.09, "C15": -0.2, "C16": -0.09, "C18": 0.04, "C21": 0.04, "C24": -0.02, "C26": -0.08, "C28": 0.04, "C31": 0.04}, "work_function_eV": {"the_layer_alone": 5.92, "with_it": 4.48}, "wavenumbers_cm-1": "48i 68 70 91 108 137 141 150 155 180 190 210 222 241 253 269 294 312 331 360 362 441 447 460 525 536 572 605 620 623 677 708 739 775 810 827 831 844 864 876 899 904 919 921 940 945 951 966 974 992 1003 1010 1012 1040 1062 1107 1110 1154 1161 1176 1178 1195 1200 1214 1221 1255 1266 1268 1285 1308 1314 1356 1357 1366 1394 1407 1419 1431 1434 1452 1589 2815 2831 2848 2859 2881 2904 2908 2934 2947 2956 2979 2983 2986 3002 3019 3031 3046 3057", "to_the_nearest_spectators_Å": ["H5–N(l) 2.61", "H20–N(l) 3.03", "C15–N(l) 3.05"]}}, "notes": ["Some of the clean face's values are from a cell of another width.", "The clean face's top is no saddle."], "doubts": ["Some of these results are doubtful; see the notes after them."], "notes_on_the_results": {"doubts": ["Ir(cyclo[CCH2CH2CHCHCH2CH2CH])(MeCp)* has a ring that lies on the surface, and holds its Ir by only one carbon, so it's well on the way to splitting.", "Ir(cyclo[CCH2CH2CHCHCH2CH2CH])(MeCp)* on the clean face has a ring that lies on the slab, and holds its Ir by only one carbon, so it's well on the way to splitting."]}, "run_times": ["a search for a fragment's layers with the learned potential PET-MAD (181 atoms): 3,808 s on 16 vCPUs (Intel Xeon).", "anneals by molecular dynamics, and relaxations with a learned potential, and not DFT (156 atoms): 113 s on one shared H100.", "relaxations with a learned potential, and not DFT (156 atoms): 1 s on one shared H100.", "rev-vdW-DF2 relaxation of a slab in our DFT code, 4 runs (156 atoms): 243 to 303 s each on 16 vCPUs (AMD EPYC, Intel Xeon).", "a run of our DFT code that needed more memory, 3 runs (156 to 189 atoms): 254 to 461 s each on 16 vCPUs (AMD EPYC, Intel Xeon).", "rev-vdW-DF2 single point on a slab in our DFT code, with a search for lower electronic states, 3 runs (156 to 189 atoms): 799 to 1,382 s each on 32 vCPUs (AMD EPYC, Intel Xeon).", "a search for a fragment's poses with the learned potential PET-MAD (183 atoms): 1,845 s on 16 vCPUs (AMD EPYC).", "a search for a step's saddles with the learned potential PET-MAD, 2 runs (183 to 189 atoms): 3,558 to 4,941 s each on 16 vCPUs (AMD EPYC, Intel Xeon).", "a search for a fragment's poses among spectators with the learned potential PET-MAD (189 atoms): 1,153 s on 16 vCPUs (Intel Xeon).", "rev-vdW-DF2 search for a saddle and its ends in our DFT code, with the learned potential PET-MAD choosing the steps (189 atoms): 3,230 s on 16 vCPUs (Intel Xeon).", "r²SCAN+rVV10 single point on a slab in our DFT code, with a search for lower electronic states, 2 runs (156 to 189 atoms): 657 to 1,418 s each on 16 vCPUs (Intel Xeon).", "optB88-vdW single point on a slab in our DFT code, with a search for lower electronic states, 2 runs (156 to 189 atoms): 293 to 620 s each on 16 vCPUs (AMD EPYC, Intel Xeon).", "RPBE single point on a slab in our DFT code, with a search for lower electronic states, 2 runs (156 to 189 atoms): 156 to 620 s each on 16 vCPUs (AMD EPYC, Intel Xeon).", "rev-vdW-DF2 single point on a slab in our DFT code, with a search for lower electronic states (156 atoms): 117 s on 16 vCPUs (Intel Xeon).", "rev-vdW-DF2 force constants of an adsorbate by finite differences in our DFT code, 6 runs (189 atoms): 1,648 to 3,109 s each on 16 vCPUs (AMD EPYC, Intel Xeon)."]}